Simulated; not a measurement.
{"formula": "Ca2Pd6Ge", "space_group": "P-3m1", "property": "band gap", "method": {"name": "HSE06, without phonons or spin–orbit coupling", "program": "dft", "known_error": "In our tests HSE06 closed several narrow gaps, of up to 0.3 eV, and an optical one of 0.75 eV. A zero can also be false where the real crystal has a lower symmetry."}, "structure": {"cell": {"a": 5.694, "c": 5.738}, "sites": [["Ca", "2d", "1/3", "2/3", 0.1702], ["Pd", "6i", 0.1716, 0.8284, 0.6929], ["Ge", "1a", 0, 0, 0]], "relaxed_in": "r²SCAN", "starting_structure": "a calculated one from the Alexandria database"}, "values": {"band_gap_eV": 0.0}, "ground_state": {"method": "r²SCAN", "program": "dft", "energy_above_hull_meV_per_atom": 54, "band_gap_eV": 0.0, "magnetic_order": "none"}, "notes_on_the_results": {"notes": ["The remaining notes are on the crystal's structure and ground state.", "The crystal lies 54 meV per atom above another structure of this formula, one built by analogy with a form of Ca₂Pd₆Si, in space group R-3m."]}, "run_times": {"this_property": ["HSE06 single point with band energies (9 atoms, 5×5×5 k-mesh, bands at 8 k-points): 23 s on 16 vCPUs (AMD EPYC)."]}}